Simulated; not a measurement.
{"formula": "C14H20CoCuN4O12", "space_group": "P-1", "property": "surface energy and band edges", "of": {"face": "(1 0 -2)", "termination": "half a plane of H2O2, with H at 0.16 Å beneath it as cut"}, "method": {"name": "r²SCAN+rVV10 on a slab, with HSE06 for the band edges that are marked so", "program": "dft", "known_error": "Magnets with a gap are untested, and on ten faces of other crystals ionisation energies were on average 0.8 eV too low in r²SCAN and 0.4 eV off in HSE06, and up to 1.7 and 1.1 too low."}, "notes": ["The slab was started in the crystal's magnetic order, and no other was tried at the face.", "The band edges are the crystal's own, and leave out the face's states in the gap.", "Layers, chains or molecules can stay where the learned potential left them, with forces under the limit, so the outer atoms' moves are unsure.", "The moments are sizes, for each element's outermost atoms, however deep those lie. Each is within a sphere whose radius is about 0.4 of its atom's shortest bond, so a change in that bond at the face changes the value by that alone.", "The cut leaves half of one plane on each side, and a face that ends in a whole plane can have very different values.", "The cut breaks 1.8 Cu–O (2.45 Å) bonds per nm², besides 5.5 H···O (1.67 to 2.26 Å) hydrogen bonds, for the two new faces together.", "The slab's atoms weren't shaken in DFT, so any distortion that orders the orbitals at the face may have been missed. In our tests with a U on six faces whose ions have a choice of orbitals, shaking lowered two surface energies, by 12 and 23%.", "The slab is bare and stoichiometric. A learned potential (PET-OMat) chose its cut and starting positions, from which r²SCAN+rVV10 relaxed it, with its middle held. A reconstruction may have been missed.", "The remaining notes are on the crystal's structure and ground state.", "r²SCAN binds monovalent Cu in oxides too weakly against divalent Cu and the metal, by about 0.1 eV for each Cu atom in our test against measurement. So it makes Cu₂O unstable against CuO and Cu, though the real one is stable.", "Without a U, the gap in r²SCAN+rVV10 of a compound with moments on an open d shell can be several times too narrow.", "r²SCAN+rVV10 can choose the wrong magnetic order, or give one to a crystal that really has none."], "caution": "Some of these results are doubtful; see the notes after them.", "values": {"surface_energy_J_per_m2": 0.23, "ionisation_energy_eV": 5.1, "electron_affinity_eV": 3.89, "ionisation_energy_hse06_eV": 5.97, "electron_affinity_hse06_eV": 3.52, "gap_at_face_eV": 0.9, "filled_surface_states_above_valence_top_eV": 0.31, "tensile_surface_stress_averaged_over_directions_N_per_m": 0.2, "outer_atoms_move_out_from_slab_middle_A": {"H": -0.09, "O": -0.06}, "moment_within_spheres_of_topmost_atoms_μB": {"Cu": 0.62, "Co": 2.6}, "their_moment_within_spheres_in_the_crystal_μB": {"Cu": 0.64, "Co": 2.58}}, "structure": {"cell": {"a": 7.031, "b": 8.321, "c": 9.216, "alpha": 103.3, "beta": 105.87, "gamma": 108.16}, "sites": [["N", "2i", -0.0047, 0.7502, 0.9536], ["N", "2i", 0.3152, 0.1204, 0.0411], ["H", "2i", -0.0042, 0.707, 0.8408], ["H", "2i", 0.1288, 0.7518, 0.0337], ["H", "2i", 0.1791, 0.3498, 0.9132], ["H", "2i", 0.2464, 0.5119, 0.1027], ["H", "2i", 0.2711, 0.3684, 0.4364], ["H", "2i", 0.3257, 0.553, 0.4067], ["H", "2i", 0.3341, 0.0911, 0.9338], ["H", "2i", 0.4072, 0.0739, 0.1125], ["H", "2i", 0.4241, 0.3479, 0.243], ["H", "2i", 0.4653, 0.6086, 0.9005], ["Cu", "1a", 0, 0, 0], ["Co", "1g", 0, 0.5, 0.5], ["C", "2i", 0.1052, 0.8218, 0.438], ["C", "2i", 0.1513, 0.9859, 0.3965], ["C", "2i", 0.2055, 0.3698, 0.0396], ["C", "2i", 0.2562, 0.8647, 0.5983], ["C", "2i", 0.3433, 0.1262, 0.5328], ["C", "2i", 0.387, 0.3173, 0.1144], ["C", "2i", 0.4072, 0.053, 0.66], ["O", "2i", 0.0396, 0.3331, 0.6402], ["O", "2i", 0.0503, 0.0097, 0.2762], ["O", "2i", 0.2046, 0.4472, 0.3979], ["O", "2i", 0.2466, 0.7503, 0.6671], ["O", "2i", 0.43, 0.2841, 0.538], ["O", "2i", 0.4456, 0.8654, 0.2054]], "relaxed_in": "r²SCAN+rVV10", "starting_structure": "a measured one from the Crystallography Open Database", "slab": {"atoms": 260, "thickness_A": 21.3, "surface_cell": {"a": 8.32, "b": 13.15, "gamma": 82.1}}}, "ground_state": {"method": "r²SCAN+rVV10", "program": "dft", "energy_above_hull_meV_per_atom": 202, "magnetic_order": "ferrimagnetic", "kind_of_order_is_decided_in_this_method": false}, "notes_on_the_results": {"notes": ["Those differ slightly, which adds to the error of any difference between the runs, and can by itself fail a check.", "Relaxing moves H atoms by up to 2.1 Å, so the values are of a face that has rearranged, and may no longer end as it was cut.", "The remaining notes are on the crystal's structure and ground state.", "The magnetic order is undecided, since the lowest states are too close to rank with confidence."]}, "run_times": {"this_property": ["The learned potential PET-OMat, first guess at the structure, which DFT may not use (52 atoms): 33 s on 4 vCPUs (AMD EPYC).", "The learned potential PET-OMat, screening and relaxations of candidate slabs, 6 runs: from 12 s (at most 96 atoms) to 16 min (at most 200 atoms, 13 faces) on 16 vCPUs, summing to 36 min.", "r²SCAN+rVV10 relaxation in a fixed cell, 6 runs (spin-polarised, cell with vacuum): from 99 s (104 atoms, 4 k-points, 9 steps) to 8.4 min (260 atoms, 6 k-points, 8 steps) on 16 vCPUs (AMD EPYC), summing to 23 min.", "r²SCAN+rVV10 single point, 11 runs (spin-polarised): from 17 s (52 atoms, 36 k-points) to 9.2 min (260 atoms, 12 k-points, cell with vacuum) on 16 vCPUs (AMD EPYC), summing to 23 min.", "r²SCAN+rVV10 single point with band energies, 4 runs (spin-polarised): from 22 s (52 atoms, 18 k-points, bands at 1 k-point) to 15 min (260 atoms, 12 k-points, bands at 17 k-points, cell with vacuum) on 16 vCPUs (AMD EPYC), summing to 23 min.", "HSE06 single point with band energies (52 atoms, 18 k-points, bands at 5 k-points, spin-polarised): 2.0 min on 16 vCPUs (AMD EPYC).", "HSE06 single point, 3 runs (4 k-points, spin-polarised, cell with vacuum): from 4.8 min (104 atoms) to 15 min (156 atoms) on 16 vCPUs (AMD EPYC), summing to 30 min.", "r²SCAN+rVV10 single point (156 atoms, 12 k-points, spin-polarised, cell with vacuum): 28 min on 16 vCPUs (AMD EPYC).", "Together these used 44 vCPU-hours.", "These runs were for 3 cuts of its faces together."]}}